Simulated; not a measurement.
{"formula": "Sr2AgZn2", "space_group": "C2/m", "property": "optical response and colour of a metal", "method": {"name": "r²SCAN", "program": "dft", "known_error": "In our tests on 21 metals, its reflectance near 633 nm missed the measured one by 4 percentage points in the median, but by 19 to 28 in copper, TiN and AuAl₂, and in an earlier test by 38 in VN."}, "notes": ["The spectrum is that of independent particles, without local fields or spin–orbit coupling. The free electrons' damping isn't calculated, but taken as 0.1 eV. The transitions between bands are smeared by 0.1 eV, and their lifetimes, which would smooth peaks and dips, are left out.", "A reflectance is a flat surface's at normal incidence, and the colour is that of its mirror reflection in daylight. They and ε are means over polarisations. The film is free-standing and has that mean ε, and the sunlight is AM1.5G. The sphere is far smaller than the wavelength, and a value for a range is a mean over photon energy.", "r²SCAN puts the filled d bands of Ag too high, so any transitions from them begin too low, in a true metal by some tenths of an eV.", "The lowest plasmon is taken as the first energy at which ε₁ rises through zero with an ε₂ under 2, or under 5 if that zero is sharp. The strongest peak of energy loss can lie far higher."], "structure": {"cell": {"a": 11.64, "b": 4.573, "c": 11.858, "beta": 117.19}, "sites": [["Sr", "4i", 0.0951, 0, 0.3909], ["Sr", "4i", 0.3001, 0, 0.8519], ["Ag", "4i", 0.4197, 0, 0.1759], ["Zn", "4i", 0.0442, 0, 0.9195], ["Zn", "4i", 0.3913, 0, 0.3901]], "relaxed_in": "r²SCAN", "starting_structure": "a calculated one from the Alexandria database"}, "values": {"unscreened_plasma_energy_of_free_electrons_eV": 3.39, "least_unscreened_plasma_energy_over_polarisations_eV": 2.54, "polarisation_of_plasmon_and_onset": "in the direction in which the crystal conducts best", "lowest_plasmon_eV": 4.53, "interband_onset_eV": null, "width_of_clear_window_above_plasmon_eV": 0.0, "reflectance_percent": {"450 nm": 64, "550 nm": 69, "633 nm": 70, "650 nm": 70}, "permittivity_at_633_nm": {"ε1": -11, "ε2": 9.4}, "interband_ε2": {"0.5 eV": 100, "0.75 eV": 51, "1 eV": 32, "1.25 eV": 22, "1.5 eV": 14, "2 eV": 8.9, "3 eV": 3.2, "5 eV": 2.7}, "plasmonic_quality_−ε1/ε2_at_633_nm": 1.2, "colour_CIELAB": {"L*": 86, "a*": -1, "b*": 4, "C*": 4}, "sunlight_absorbed_by_an_opaque_piece_percent": 28, "daylight_through_a_10_nm_film_percent": 44, "width_of_hyperbolic_range_eV": 0.0, "absorption_of_a_small_sphere_in_water_um2_per_um3": {"400 to 700 nm": 37, "700 to 1350 nm": 4.9}, "mean_interband_ε2_from_800_to_2500_nm": 38}, "ground_state": {"method": "r²SCAN", "program": "dft", "energy_above_hull_meV_per_atom": 27, "magnetic_order": "none"}, "notes_on_the_results": {"notes": ["The free electrons' plasma energy is 3.39 eV (3.9 along b, 3.6 nearly perpendicular to the ab plane and 2.5 at 7° from a). The plasmon is given for light polarised in the direction in which the crystal conducts best. With the transitions between bands, the lowest plasmon lies at 4.53 eV, where that polarisation's ε₁ rises through zero and ε₂, with the free electrons' part, is 1.8.", "Up to 8 eV, the mean ε₂ of the transitions between bands has a local peak of 3.4 at 5.4 eV. For light polarised in the direction in which the crystal conducts best, the ε₂ of the transitions between bands is already over 1 at 0.3 eV, the lowest energy that is looked at, so no onset is given. It is over 1 at the plasmon, so no clear window, in which it would stay under 1, opens there.", "At 633 nm, depending on the polarisation, the reflectance runs from 65 to 74%, a contrast of 10 points by the unrounded values.", "Between 0.5 and 5 eV, a small sphere of it in water absorbs with its most prominent peak at 3.35 eV, where its cross-section for each volume is 139 μm² per μm³ and ε is −3.4 + 1.9i for the polarisation that absorbs most. The sphere's plasmon needs ε₁ near −3.5 and a small ε₂.", "From 5.27 eV to 6.21 eV, ε₁ is negative for one polarisation and positive for another, and that is the widest of several such stretches. But to count as hyperbolic it has to be larger in size than ε₂ in both, and no such range is 0.05 eV wide. Within that stretch it comes nearest at 5.92 eV, where ε is −0.70 + 2.9i at 12° from c and 0.34 + 2.9i at 39° from a."]}, "run_times": {"this_property": ["r²SCAN single point with independent-particle optics (10 atoms, 240 k-points, 162 bands, k·p interpolation between the k-points): 65 s on 16 vCPUs (AMD EPYC)."]}}